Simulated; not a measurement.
{"formula": "SnSe1.939O0.061", "space_group": "P-3m1", "property": "random alloy", "of": {"alloy": "Sn(Se1-xOx)2", "x": 0.03}, "method": {"name": "r²SCAN+rVV10 on a special quasirandom cell of 99 atoms, at 0 K and without the entropy of mixing; the gap is HSE06's without spin–orbit coupling, self-consistent on one k-point, plus what a dense mesh adds in the end members, and with degenerate band edges averaged", "program": "The DFT code, and icet 4.0 for the arrangement", "known_error": "In our tests on 150 semiconductors to which it gave 1 to 4 eV, HSE06 missed the measured gap by 0.3 eV on average, and was up to about 1 eV too narrow in ionic ones."}, "notes": ["In our tests two codes' mixing energies differed by up to 1.3 meV per atom, which here would be 0.07 eV in the interaction parameter.", "The cell holds only 2 O atoms, so it is a rough stand-in for a random alloy, above all for the bowing.", "The distances are means over each shared site's 3 nearest atoms.", "Coordinates of k are in the reciprocal axes of the conventional cell."], "values": {"band_gap_eV": 1.33, "band_gap_with_spin_orbit_eV": 1.26, "gap_type": "indirect", "valence_top_at": "near k = (0.14, 0, 0.05)", "conduction_bottom_at": "near k = (0, 0.47, 0.35)", "least_direct_gap_at_the_points_calculated_eV": 2.03, "gaps_to_the_conduction_edge_at_other_points_eV": {"Γ": 1.78}, "bowing_at_this_x_eV": 5.2, "bowing_with_spin_orbit_eV": 4.45, "end_members_gaps_in_this_structure_eV": {"SnSe2": 1.3, "SnO2": 3.62}, "mixing_energy_meV_per_atom": 12.5, "interaction_parameter_eV_per_shared_site": 0.638, "formation_energy_eV_per_atom": -0.47, "density_g_per_cm3": 5.79, "volume_Å3_per_atom": 26.1, "volume_above_vegards_law_percent": 1.0, "mean_nearest_neighbour_distances_Å": {"Sn–Se": 2.71, "Sn–O": 2.17}}, "structure": {"cell": {"a": 3.803, "c": 6.254}, "sites": [["Sn", "1a", 0, 0, 0], [{"Se": 0.97, "O": 0.03}, "2d", "1/3", "2/3", 0.2489]], "relaxed_in": "r²SCAN+rVV10", "starting_structure": "one between the relaxed SnSe2 and SnO2, both begun in the structure of SnSe2, which is a measured one from the Crystallography Open Database"}, "ground_state": {"method": "r²SCAN+rVV10", "program": "dft", "energy_above_hull_meV_per_atom": 20}, "notes_on_the_results": {"notes": ["The gap with spin–orbit coupling is HSE06's, less the 0.07 eV that the coupling takes from r²SCAN+rVV10's gap in this cell.", "The bowing is of the gap from near k = (0.14, 0, 0.05) to near k = (0, 0.47, 0.35), which is 1.30 eV in SnSe2 and 7.45 in SnO2.", "Among measured and predicted phases the hull is of SnSe2 (P-3m1) and SnO2 (P4_2/mnm), and lies 7 meV per atom below the end members in this structure, from which the mixing energy is taken.", "The structure is the supercell's average, in SnSe2's symmetry, and the atoms lie up to 0.89 Å from its sites. A learned potential took the relaxation's first steps, and DFT finished it.", "The formation energy is relative to grey Sn, trigonal Se and O₂ molecules."]}, "run_times": {"this_property": ["r²SCAN+rVV10 single point, 2 runs (3 atoms): 3 s (196 k-points) and 4 s (144 k-points, spin-polarised) on 4 vCPUs.", "r²SCAN+rVV10 relaxation, 2 runs (3 atoms): 6 s (144 k-points, 6 steps) and 9 s (576 k-points, 4 steps) on 4 vCPUs.", "r²SCAN+rVV10 single point with band energies, 3 runs (3 atoms, 320 k-points): from 4 s (bands at 36 k-points) to 5 s (bands at 62 k-points) on 4 vCPUs, summing to 14 s.", "r²SCAN+rVV10+SOC single point with band energies (3 atoms, 196 k-points, bands at 13 k-points): 6 s on 4 vCPUs (Intel Xeon 6975P-C).", "The learned potential PET-MAD, first guess at the structure, which DFT may not use (3 atoms): 13 s on 4 vCPUs (AMD EPYC).", "r²SCAN+rVV10 single point, 4 runs (3 atoms): from 4 s (240 k-points, spin-polarised) to 8 s (264 k-points) on 4 vCPUs, summing to 21 s.", "r²SCAN+rVV10 relaxation, 5 runs (3 atoms): from 5 s (144 k-points, 3 steps) to 10 s (240 k-points, 8 steps) on 4 vCPUs (Intel Xeon), summing to 36 s.", "r²SCAN+rVV10 relaxation (99 atoms, 2×2×2 k-mesh, 6 steps): 6.6 min on 16 vCPUs (Intel Xeon).", "r²SCAN+rVV10 single point with band energies, 4 runs (3 atoms): from 4 s (240 k-points, bands at 24 k-points) to 7 s (240 k-points, bands at 193 k-points) on 4 vCPUs (Intel Xeon), summing to 20 s.", "r²SCAN+rVV10 single point with band energies (99 atoms, 1 k-point, bands at 11 k-points): 3.8 min on 16 vCPUs (Intel Xeon).", "The learned potential PET-MAD, relaxations of the shaken end members, with the choice of their supercell (99 atoms): 70 s on 4 vCPUs (AMD EPYC).", "HSE06 single point with band energies, 4 runs (3 atoms, bands at 6 k-points): from 8 s (33 k-points) to 24 s (240 k-points) on 16 vCPUs (Intel Xeon), summing to 62 s.", "icet and the learned potential PET-MAD, search for a special quasirandom structure, and its relaxation to start DFT from (99 atoms): 74 s on 4 vCPUs (AMD EPYC).", "r²SCAN+rVV10+SOC single point with band energies, 2 runs (3 atoms, 33 k-points, bands at 6 k-points): 5 to 8 s each on 4 vCPUs (Intel Xeon).", "r²SCAN+rVV10+SOC single point with band energies (99 atoms, 1 k-point, bands at 2 k-points): 6.1 min on 16 vCPUs (Intel Xeon).", "HSE06 single point with unfolded bands (99 atoms, 1 k-point, bands at 5 k-points): 1.9 h on 32 vCPUs (AMD EPYC).", "Together these used 67 vCPU-hours.", "Of these, the runs added for a random alloy's supercell (methods run: r²SCAN+rVV10, a learned potential, HSE06, r²SCAN+rVV10+SOC) used 67 vCPU-hours.", "A calculation may also rest on runs that weren't added for it.", "Its runs, timed or not, include those on its pure end members."]}}